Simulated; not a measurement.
{"formula": "Mo2BC", "space_group": "Cmcm", "property": "relaxed structure and ground state", "method": {"name": "r²SCAN0", "program": "dft", "in_general": "The crystal is relaxed with density functional theory in a plane-wave PAW code, using r²SCAN0, a hybrid of r²SCAN with a quarter of exact exchange, with spin. DFT starts from a learned potential's guess (PET-MAD or PET-OMat) where that lies near the starting structure, and from the starting structure too where the guess goes far. A few collinear magnetic orders are tried wherever a moment survives, and the relaxation keeps the starting symmetry unless such an order lowers it. All this is at 0 K, for perfectly ordered crystals, without zero-point energy, spin–orbit coupling, a Hubbard U or long-range dispersion forces. Here r²SCAN relaxes each crystal first and searches its magnetic orders. r²SCAN0 then relaxes it again on a coarser k-mesh, and its energy is corrected to the usual mesh by the change that r²SCAN shows between the two. In HSE06, where we tested it, that leaves an error of about 2 meV per atom in an insulator, and up to 20 in a metal. Where both functionals give a crystal no moments and a gap of over 0.15 eV, and r²SCAN shows that the coarser mesh displaces its structure, that is corrected in the same way."}, "notes": ["r²SCAN0 began from r²SCAN's result, and ran on a coarser k-mesh. Its energy is corrected to the usual mesh by the change that r²SCAN shows between the two, which in a metal leaves it uncertain by 5 to 20 meV per atom."], "structure": {"cell": {"a": 3.072, "b": 17.286, "c": 3.041}, "sites": [["Mo", "4c", 0, 0.0718, 0.25], ["Mo", "4c", 0, 0.3156, 0.25], ["B", "4c", 0, 0.4713, 0.25], ["C", "4c", 0, 0.1914, 0.25]], "relaxed_in": "r²SCAN0", "starting_structure": "a calculated one from the Materials Project", "before_relaxation": {"space_group": "Cmcm", "cell": {"a": 3.115, "b": 17.541, "c": 3.077}, "sites": [["Mo", "4c", 0, 0.0719, 0.25], ["Mo", "4c", 0, 0.3145, 0.25], ["B", "4c", 0, 0.4721, 0.25], ["C", "4c", 0, 0.1912, 0.25]]}}, "values": {"volume_Å3_per_atom": 10.09, "density_g_per_cm3": 8.83, "formation_energy_eV_per_atom": -0.269, "band_gap_eV": 0.0, "magnetic_order": "none"}, "notes_on_the_results": {"notes": ["Relaxed Mo₂BC: space group Cmcm, 8 atoms in the primitive cell, 10.09 Å³ per atom, 8.83 g/cm³", "Neighbours: Mo1 has 1 C at 2.07 Å, 6 B (4 at 2.29 and 2 at 2.32 Å) and 10 Mo (6 at 2.91, 2 at 3.04 and 2 at 3.07 Å). Mo2 has 5 C (1 at 2.15 and 4 at 2.16 Å), 1 B at 2.69 Å and 12 Mo at 2.91 to 3.13 Å [MoC₅B octahedron, uneven bonds, angles 87 to 93°]. B has 2 B at 1.81 Å (114° apart) and 7 Mo (4 at 2.29, 2 at 2.32 and 1 at 2.69 Å). C has 6 Mo (1 at 2.07, 1 at 2.15 and 4 at 2.16 Å).", "Formation energy: −0.269 eV per atom, from bcc Mo (space group Im-3m), α-rhombohedral B (space group R-3m) and graphite (space group P6_3/mmc).", "Magnetism: no moments. No lower state with moments came from a search in r²SCAN, or from a start with high spins in r²SCAN0.", "r²SCAN had relaxed the crystal to 10.33 Å³ per atom.", "Band gap (r²SCAN0): none, so it is a metal."]}, "run_times": {"this_calculation": ["r²SCAN single point, 15 runs: from 5 s (8 atoms, 384 k-points, light settings) to 32 s (16 atoms, 240 k-points, spin-polarised, light settings) on 4 vCPUs, summing to 3.5 min.", "r²SCAN relaxation, 2 runs (8 atoms): 14 s (1,056 k-points, 4 steps) and 23 s (560 k-points, 6 steps) on 4 vCPUs.", "r²SCAN0 single point, 3 runs (8 atoms, 160 k-points): from 42 s to 3.2 min (spin-polarised) on 16 vCPUs (AMD EPYC), summing to 5.0 min.", "r²SCAN0 relaxation (8 atoms, 160 k-points, 6 steps): 2.1 min on 16 vCPUs (Intel Xeon).", "Together these used 2.2 vCPU-hours."]}}